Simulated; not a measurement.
{"formula": "Dy2Te4O11", "space_group": "C2/c", "property": "band gap", "method": {"name": "HSE06, without phonons or spin–orbit coupling, but for the values that name the coupling", "program": "our DFT code"}, "notes": ["HSE06's band edges were sought on its k-mesh, at points where the ground state's bands lie at or near their edges, and where its own levels pointed to a narrower gap. So a place that symmetry doesn't fix is usually taken from those bands, and is only rough.", "Real 4f levels can lie within the gap, and absorb light below it.", "Coordinates of k are in the reciprocal axes of the conventional cell.", "The remaining notes are on the crystal's structure and ground state.", "Dy is calculated as trivalent, with its 4f electrons held in the core, so their moment and levels are left out. Its PAW file is pslibrary's, regenerated with an added f projector that was set by agreement with VASP.", "The ground state's values with spin–orbit coupling are our DFT code's without it, plus the changes that VASP finds in r²SCAN, since our DFT code can't add it with our PAW files that hold 4f electrons in the core."], "structure": {"cell": {"a": 12.385, "b": 5.123, "c": 16.126, "beta": 105.69}, "sites": [["Dy", "8f", 0.1184, 0.2481, 0.0364], ["Te", "8f", 0.121, 0.2208, 0.6983], ["Te", "8f", 0.1288, 0.2191, 0.3745], ["O", "4e", 0, 0.6516, 0.25], ["O", "8f", 0.0238, 0.082, 0.5955], ["O", "8f", 0.0704, 0.39, 0.4555], ["O", "8f", 0.1466, 0.4439, 0.1669], ["O", "8f", 0.208, 0.0454, 0.9465], ["O", "8f", 0.2465, 0.0636, 0.6259]], "relaxed_in": "r²SCAN", "starting_structure": "a measured one from the Crystallography Open Database"}, "values": {"band_gap_eV": 4.63, "gap_type": "indirect", "valence_top_at": "Γ", "conduction_bottom_at": "near k = (1, 0.4, 0)", "least_direct_gap_eV": 4.73, "least_direct_gap_at": "near k = (1, 0.4, 0)", "band_gap_with_spin_orbit_eV": 4.6, "least_direct_gap_with_spin_orbit_eV": 4.7}, "ground_state": {"method": "r²SCAN", "program": "our DFT code", "energy_above_hull_meV_per_atom": 0, "band_gap_eV": 3.81, "band_gap_with_spin_orbit_eV": 3.78, "magnetic_order_without_4f_moments": "none"}, "notes_on_the_results": {"notes": ["The gap with spin–orbit coupling is HSE06's, less the 0.03 eV that the coupling takes from the gap in VASP's r²SCAN on this structure. That is only an estimate. The least direct gap with it is estimated in the same way. The coupling can't be added in our DFT code, since our PAW files with 4f electrons in the core are only scalar-relativistic."], "on_the_method": {"known_error": "In our tests on crystals other than halides to which it gave 4 to 6 eV, HSE06 missed 14 measured band gaps by 0.4 eV on average, nearly always too narrow, and 28 edges of absorption by as much, either way."}}, "run_times": {"this_property": ["Our DFT code, HSE06 single point with band energies (34 atoms, 15 k-points, bands at 8 k-points): 8.0 min on 16 vCPUs (AMD EPYC)."]}}